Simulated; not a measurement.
{"formula": "YNiB4", "space_group": "Pbam", "property": "Bader charges", "method": {"name": "r²SCAN, with Bader's analysis of the density", "program": "our DFT code", "known_error": "In our tests on over 100 crystals, our DFT code's and VASP's mean charges of an element differed by 0.01 e in the median, and by about 0.3 e at most, in perchlorates, where our DFT code's match a calculation with all the electrons."}, "notes": ["A Bader charge is not an oxidation state: in a salt it's usually smaller, and in an alloy it also counts how the atoms share the space.", "Our own script averages the atoms' charges, and gives any maximum of the density on a bond between two like atoms of a non-metal or metalloid to those atoms.", "Electrons between the atoms, as in an electride, count as an atom's unless the density has a maximum there."], "caution": "The crystal's structure or ground state is in some doubt; see the notes after the results.", "values": {"mean_charges_e": {"Y": 1.79, "Ni": 0.21, "B": -0.5}, "mean_basin_volumes_Å3": {"Y": 12.3, "Ni": 10.2, "B": 8.8}}, "structure": {"cell": {"a": 5.903, "b": 11.448, "c": 3.413}, "sites": [["Y", "4g", 0.1268, 0.1503, 0], ["Ni", "4g", 0.133, 0.412, 0], ["B", "4h", 0.0216, 0.6903, 0.5], ["B", "4h", 0.1127, 0.5467, 0.5], ["B", "4h", 0.1388, 0.9667, 0.5], ["B", "4h", 0.2167, 0.8156, 0.5]], "relaxed_in": "r²SCAN", "starting_structure": "a guess, made by putting other elements into another crystal's structure, and relaxing or resizing it with learned potentials"}, "ground_state": {"method": "r²SCAN", "program": "our DFT code", "energy_above_hull_meV_per_atom": 63, "magnetic_order": "none"}, "notes_on_the_results": {"notes": ["The remaining notes are on the crystal's structure and ground state.", "The crystal lies 63 meV per atom above another structure of this formula, one from the Materials Project in space group I4/mmm."]}, "run_times": {"this_property": ["Our DFT code, r²SCAN single point with Bader charges (24 atoms, 360 k-points): 20 s on 16 vCPUs (Intel Xeon)."]}}